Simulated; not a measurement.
{"formula": "WO3", "space_group": "Pnma", "property": "Seebeck coefficient against doping and temperature", "of": {"carriers": "holes"}, "method": {"name": "Boltzmann equation at a constant relaxation time, on r²SCAN's bands with spin–orbit coupling", "program": "The DFT code and BoltzTraP2 26.3.1", "known_error": "In our only tests with gaps over 1 eV in r²SCAN, on three oxides and TiCoSb, whose gaps reach 2.2 eV, it fell short of all 14 measured coefficients, typically by a third."}, "notes": ["BoltzTraP2 interpolated the bands from 415 k-points that symmetry leaves distinct, and misses further points near the edges by about 1 meV.", "Each mass is that of one parabolic band with as many holes and the same conductivity or Seebeck coefficient. Those are of the holes alone, and count the undoped crystal's own among them.", "The values without an axis are for grains of all orientations side by side.", "While one sign of carrier conducts, the coefficient depends on how the relaxation time changes with energy, and not on its length. The second set of values has scattering in proportion to the density of states, which in doped crystals missed measurements by more, nearly always falling short, and sometimes had the wrong sign.", "Doping only moves the Fermi level in the static crystal's bands, which is crude at 10²¹ per cm³. Phonon drag and polarons are left out, and whether the crystal can be so doped or so heated isn't calculated.", "The remaining notes are on the crystal's structure and ground state.", "The gap in r²SCAN is typically 20 to 30% too narrow, by our tests.", "With spin–orbit coupling a gap in r²SCAN is usually too narrow, so it needn't be nearer the real one than the gap without."], "caution": "Some of these results are doubtful; see the notes after them.", "values": {"net_doping_per_cm3": [1e+18, 1e+19, 1e+20, 1e+21], "seebeck_coefficient_microvolt_per_K": {"300 K": [779, 581, 385, 200], "600 K": [865, 667, 469, 273], "900 K": [161, 688, 504, 306]}, "seebeck_coefficient_with_scattering_by_density_of_states_microvolt_per_K": {"300 K": [714, 516, 321, 156], "600 K": [827, 636, 439, 250], "900 K": [-657, 455, 486, 293]}, "seebeck_coefficient_by_axis_microvolt_per_K": {"a": {"300 K": [765, 567, 370, 186], "600 K": [853, 655, 457, 262], "900 K": [207, 682, 496, 299]}, "b": {"300 K": [843, 645, 447, 244], "600 K": [893, 695, 496, 295], "900 K": [41, 697, 518, 318]}, "c": {"300 K": [768, 569, 373, 191], "600 K": [859, 661, 463, 268], "900 K": [222, 687, 501, 303]}}, "conductivity_over_relaxation_time_1e18_per_ohm_m_s": {"300 K": [0.0079, 0.079, 0.79, 7.9], "600 K": [0.0082, 0.082, 0.82, 8.3], "900 K": [0.015, 0.085, 0.84, 8.4]}, "conductivity_over_relaxation_time_by_axis_1e18_per_ohm_m_s": {"a": {"300 K": [0.01, 0.1, 1.0, 9.9], "600 K": [0.0096, 0.096, 0.96, 9.5], "900 K": [0.016, 0.095, 0.94, 9.3]}, "b": {"300 K": [0.004, 0.04, 0.41, 4.9], "600 K": [0.006, 0.06, 0.6, 6.4], "900 K": [0.014, 0.069, 0.68, 6.9]}, "c": {"300 K": [0.0093, 0.093, 0.93, 8.9], "600 K": [0.009, 0.09, 0.9, 9.0], "900 K": [0.016, 0.091, 0.9, 9.0]}}, "undoped_seebeck_coefficient_microvolt_per_K": {"900 K": -613}, "undoped_seebeck_coefficient_with_scattering_by_density_of_states_microvolt_per_K": {"900 K": -649}, "undoped_seebeck_coefficient_by_axis_microvolt_per_K": {"a": {"900 K": -597}, "b": {"900 K": -646}, "c": {"900 K": -592}}, "undoped_conductivity_over_relaxation_time_1e18_per_ohm_m_s": {"900 K": 0.025}, "undoped_conductivity_over_relaxation_time_by_axis_1e18_per_ohm_m_s": {"a": {"900 K": 0.025}, "b": {"900 K": 0.026}, "c": {"900 K": 0.023}}, "undoped_carriers_of_each_sign_per_cm3": {"900 K": 3e+17}, "fermi_level_below_the_valence_band_top_eV": {"300 K": [-0.16, -0.1, -0.04, 0.03], "600 K": [-0.39, -0.27, -0.15, -0.02], "900 K": [-0.62, -0.44, -0.27, -0.08]}, "conductivity_mass_in_electron_masses": {"300 K": [3.6, 3.6, 3.6, 3.6], "600 K": [3.4, 3.4, 3.4, 3.4], "900 K": [3.4, 3.4, 3.4, 3.3]}, "seebeck_mass_in_electron_masses": {"300 K": [9.2, 9.2, 9.2, 9.6], "600 K": [8.9, 8.9, 8.9, 8.8], "900 K": [7.8, 7.8, 7.8, 7.7]}, "highest_power_factor_over_relaxation_time_1e10_W_per_m_K2_s": {"300 K": 32, "600 K": 62, "900 K": 79}, "doping_at_that_power_factor_per_cm3": {"300 K": 1e+21, "600 K": 1e+21, "900 K": 1e+21}, "seebeck_coefficient_at_that_power_factor_microvolt_per_K": {"300 K": 200, "600 K": 273, "900 K": 306}, "gap_of_these_bands_eV": 1.17}, "structure": {"cell": {"a": 5.334, "b": 7.464, "c": 5.241}, "sites": [["W", "4a", 0, 0, 0], ["O", "4c", 0.0076, 0.25, 0.0678], ["O", "8d", 0.2207, 0.0341, 0.7195]], "relaxed_in": "r²SCAN", "starting_structure": "a calculated one from the Materials Project"}, "ground_state": {"method": "r²SCAN", "program": "dft", "energy_above_hull_meV_per_atom": 40, "magnetic_order": "none"}, "notes_on_the_results": {"notes": ["The undoped crystal's own electrons and holes change the coefficient by 10 μV/K or more up to 10¹⁹ per cm³ at 900 K, and the second set's often at heavier doping and lower temperature too. Those values hang on the gap, and on giving electrons and holes the same relaxation time. r²SCAN usually makes a gap too narrow. HSE06 gives these bands a gap of 1.95 eV.", "The bands have a gap of 1.17 eV, against a gap of 1.29 eV without spin–orbit coupling.", "Within 0.3 eV of their top, the valence bands have maxima at the zone-boundary point k = (0, 0.5, 0) (one valley, shared by 2 bands), at the zone-boundary point k = (0.5, 0, 0.5) (one valley, 0.07 eV lower) and at a point near k = (0.04, 0.1, 0.15) (one valley, 0.22 eV lower). Here k is in the reciprocal axes of the conventional cell. Valleys with a barrier of under 15 meV between them count as one.", "The undoped values hang on the gap, and the coefficient above all on the assumption that electrons and holes have the same relaxation time. At 300 and 600 K the gap is too wide for the sums to give them.", "The highest power factor is sought among the dopings of 10¹⁷ to 10²¹ per cm³ that give the coefficient the carriers' own sign, and leave the Fermi level within 0.5 eV of the gap. At 300, 600 and 900 K it is still rising at one of those limits.", "The remaining notes are on the crystal's structure and ground state.", "The crystal lies 40 meV per atom above another structure of this formula, a measured one (COD 2106293) in space group P-1."]}, "run_times": {"this_property": ["r²SCAN+SOC single point with band energies, 3 runs (16 atoms, 54 k-points): from 15 s (bands at 45 k-points) to 46 s (bands at 218 k-points) on 16 vCPUs (AMD EPYC), summing to 1.7 min.", "BoltzTraP2, band interpolation and Boltzmann transport (16 atoms, 16 bands, 415 irreducible k-points): 6 s on 4 vCPUs (AMD EPYC).", "BoltzTraP2, band interpolation and search for valleys (16 atoms, 16 bands, 415 irreducible k-points): 3 s on 4 vCPUs (AMD EPYC).", "Together these used 28 vCPU-minutes."]}}